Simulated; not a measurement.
{"formula": "Sc6Mg2Co", "space_group": "Amm2", "property": "orbital make-up of the electronic states", "method": {"name": "r²SCAN, with Löwdin's projections of the states", "program": "our DFT code", "known_error": "In our tests on 61 crystals, our DFT code and VASP agreed within 0.05 eV on a centre and 1 point on a share nine times in ten, but another choice of orbitals often changes a share by 10 to 60% of itself, and typically moves a centre by 0.1 eV, or by 0.3 for an early metal's d and 0.7 for a metal's p."}, "notes": ["Our DFT code projects the states on free atoms' orbitals, made orthogonal by Löwdin's method, and our own script averages over energy, so counts and shares are approximate.", "A shell's centre is the mean energy of the middle 80% of its filled states, over all its element's atoms, and its marks are the means around their 10% and 90% points. Its count includes its share of the bonds, so a formally empty shell has one too.", "Energies are from the Fermi level, and states are counted down to −12 eV, or −17 for Sc 3d. A shell may have gaps between its marks, so its centre is a mean and needn't be a level. Weight in a distant band can pull a mark far out, and the centre too.", "Densities of states are of both spins, and are converged to about 5%, except beside narrow peaks and in dips. Those at the Fermi level are averaged over about 0.1 eV, so beside a steep edge they take in its tail.", "The rest of the states lies in shells that aren't named, such as most elements' outer s, or in no orbital, as between the atoms. Most metals' empty p shells aren't projected on, so their neighbours' counts and shares take in part of that weight.", "The d shell of Sc is wide enough to take in part of the neighbours' states, so its weight in the filled states and at the Fermi level can be too high.", "The remaining notes are on the crystal's structure and ground state.", "r²SCAN puts the magnetic metals Cr, Fe and Co too low in energy beside many of their compounds, so one that has been made can seem unstable, most of all where that element is among its competing phases.", "r²SCAN can give a metal moments that are too large, or that the real one lacks, and can choose the wrong order."], "caution": "The crystal's structure or ground state is in some doubt; see the notes after the results.", "structure": {"cell": {"a": 3.329, "b": 14.804, "c": 8.362}, "sites": [["Sc", "2a", 0, 0, 0], ["Sc", "2b", 0.5, 0, 0.4279], ["Sc", "4d", 0, 0.1275, 0.6711], ["Sc", "4e", 0.5, 0.197, 0.976], ["Mg", "4d", 0, 0.1607, 0.2824], ["Co", "2b", 0.5, 0, 0.7572]], "relaxed_in": "r²SCAN", "starting_structure": "a calculated one from the Alexandria database"}, "values": {"filled_shells": {"Sc 3d": {"electrons_per_atom": 1.9, "centre_eV": -1.05, "lower_mark_eV": -2.6, "upper_mark_eV": -0.2}, "Co 3d": {"electrons_per_atom": 7.9, "centre_eV": -1.94, "lower_mark_eV": -2.7, "upper_mark_eV": -1.1}}, "states_at_the_fermi_level_per_eV_per_atom": 0.86, "mean_states_per_eV_per_atom_in_ranges_from_the_fermi_level": {"−1.5 to 0 eV": 1.0, "−0.3 to 0 eV": 1.11, "0 to 0.3 eV": 0.83, "0 to 1.5 eV": 1.13}, "shares_at_the_fermi_level_percent": {"Sc 3d": 73, "Co 3d": 4, "the rest": 23}, "states_at_the_fermi_level_per_eV_per_atom_of_its_element": {"Sc 3d": 0.94, "Co 3d": 0.28}}, "ground_state": {"method": "r²SCAN", "program": "our DFT code", "energy_above_hull_meV_per_atom": 88, "magnetic_order": "ferromagnetic"}, "notes_on_the_results": {"notes": ["Within 1.5 eV of the Fermi level the density of states, per eV and atom and averaged over about 0.1 eV, is highest (1.47) at +0.50 eV. Within 1.5 eV of the Fermi level it is lowest (0.73) at −0.90 eV.", "The remaining notes are on the crystal's structure and ground state.", "The crystal's relaxation moved far from the starting structure."]}, "run_times": {"this_property": ["Our DFT code, r²SCAN single point with density of states (9 atoms, 275 k-points, 1,620-point k-mesh for the density of states, spin-polarised): 2.4 min on 16 vCPUs (AMD EPYC)."]}}